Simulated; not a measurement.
{"formula": "Zn2MnWN4", "space_group": "I-42m", "property": "band gap", "method": {"name": "HSE06, without phonons or spin–orbit coupling, but for the values that name the coupling", "program": "dft", "known_error": "In our tests on 44 magnetic insulators of 3d metals, HSE06 missed the measured gap, mostly an edge of absorption, by 0.7 eV on average, and was usually too wide."}, "notes": ["Whether the gap is direct is judged in the zone of the magnetic cell, which is twice as large as the crystal's primitive cell and folds its bands.", "That is with the moments along c, and is only an estimate, since a magnet's band edges may be other states in the two methods.", "The remaining notes are on the crystal's structure and ground state.", "r²SCAN can choose the wrong magnetic order, or give one to a crystal that really has none."], "values": {"band_gap_eV": 2.33, "gap_type": "indirect", "least_direct_gap_eV": 2.81, "band_gap_with_spin_orbit_eV": 2.33}, "structure": {"cell": {"a": 4.674, "c": 9.058}, "sites": [["Zn", "4d", 0, 0.5, 0.25], ["Mn", "2a", 0, 0, 0], ["W", "2b", 0, 0, 0.5], ["N", "8i", 0.2313, 0.2313, 0.3803]], "relaxed_in": "r²SCAN", "starting_structure": "a calculated one from the Alexandria database"}, "ground_state": {"method": "r²SCAN", "program": "dft", "energy_above_hull_meV_per_atom": 13, "band_gap_eV": 1.25, "band_gap_with_spin_orbit_eV": 1.24, "magnetic_order": "antiferromagnetic"}, "notes_on_the_results": {"notes": ["Spin–orbit coupling doesn't change the gap in r²SCAN on this structure, and so is taken not to change HSE06's."]}, "run_times": {"this_property": ["HSE06 single point with band energies (16 atoms, 48 k-points, bands at 6 k-points, spin-polarised): 78 s on 16 vCPUs (AMD EPYC)."]}}